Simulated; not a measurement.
{"formula": "YSc3Al8", "space_group": "P3m1", "property": "plasma frequency and Fermi velocity", "method": {"name": "r²SCAN", "program": "The DFT code and BoltzTraP2 26.3.1", "known_error": "In our tests on 28 metals, its plasma frequencies missed the measured ones by 13% in the median and were mostly too high, most of all in the magnets Fe and FeSn, at 1.7 and 2.6 times the measured."}, "notes": ["BoltzTraP2 interpolated the bands from 806 irreducible k-points. The sums over the Fermi surface are at 300 K, without spin–orbit coupling. The plasma frequency is Drude's, unscreened. All electrons are taken to have one mean free path λ, which isn't calculated. Correlations that make electrons heavier are left out."], "caution": "The crystal's structure or ground state is in some doubt; see the notes after the results.", "values": {"plasma_frequency_eV": 3.9, "rms_fermi_velocity_1e5_m_per_s": 4.47, "resistivity_times_mean_free_path_1e-16_ohm_m2": 15.6, "lowest_plasma_frequency_eV": 3.82, "highest_plasma_frequency_eV": 4.06, "resistivity_times_mean_free_path_along_best_axis_1e-16_ohm_m2": 15.5, "resistivity_times_mean_free_path_along_worst_axis_1e-16_ohm_m2": 15.8}, "structure": {"cell": {"a": 5.379, "c": 8.882}, "sites": [["Y", "1a", 0, 0, 0], ["Sc", "1a", 0, 0, 0.3682], ["Sc", "1b", "1/3", "2/3", 0.5], ["Sc", "1b", "1/3", "2/3", 0.8615], ["Al", "1c", "2/3", "1/3", 0.435], ["Al", "1c", "2/3", "1/3", 0.9324], ["Al", "3d", 0.4961, 0.5039, 0.1884], ["Al", "3d", 0.8372, 0.1628, 0.6799]], "relaxed_in": "r²SCAN", "starting_structure": "a calculated one from the Alexandria database"}, "ground_state": {"method": "r²SCAN", "program": "dft", "energy_above_hull_meV_per_atom": 16, "magnetic_order": "none"}, "notes_on_the_results": {"notes": ["The plasma frequency is 3.82 eV in the ab plane and 4.06 along c, with a root mean square of 3.90. On their own k-mesh, these sums have 0.54 states per eV and atom at the Fermi level.", "The resistivity times λ is 15.5 × 10⁻¹⁶ Ω m² in the ab plane and 15.8 along c, with a harmonic mean of 15.6.", "The remaining notes are on the crystal's structure and ground state.", "Another structure of this formula, one from Alexandria in space group R3m, lies 9 meV per atom below the crystal."]}, "run_times": {"this_property": ["r²SCAN single point with band energies, 7 runs (12 atoms, 243 k-points): from 9 s (bands at 54 k-points) to 28 s (bands at 806 k-points) on 16 vCPUs, summing to 1.7 min.", "BoltzTraP2, band interpolation and Boltzmann transport, 4 runs (12 atoms, 7 bands): from 4 s (54 irreducible k-points) to 10 s (806 irreducible k-points) on 4 vCPUs (AMD EPYC), summing to 25 s.", "Together these used 29 vCPU-minutes."]}}